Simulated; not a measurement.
{"formula": "CsTlSc2Br8", "space_group": "R-3", "property": "refractive index and optical absorption", "method": {"name": "r²SCAN+rVV10 by independent particles, moved to HSE06's gap, without excitons, local fields, phonons or spin–orbit coupling", "program": "dft", "known_error": "In our tests on 54 crystals with direct gaps over 1.2 eV, it missed the refractive index measured below the gap by 3% on average, while Abbe numbers were about a quarter too high, and absorption near the edge was often only half the measured."}, "notes": ["If p, d or f levels of Tl form a band edge, spin–orbit coupling mixes them, which can brighten a weak or forbidden transition, though not one that parity forbids.", "The onsets rest on HSE06's gap, which is too narrow in such halides, and leave out excitons, which lower a real edge and so take back part of that error. In our tests on five, that gap lay from 1.5 eV under the measured edge of absorption to 0.3 above it.", "In our tests on five halides of Tl or Pb, HSE06's gap with the coupling was 0.4 to 1.0 eV narrower than the measured one.", "Coordinates of k are in the reciprocal axes of the conventional cell.", "The remaining notes are on the crystal's structure and ground state.", "The gap of a halide in r²SCAN+rVV10 is typically 25 to 35% too narrow, by our tests."], "caution": "Some of these results are doubtful; see the notes after them.", "values": {"refractive_index_at_long_wavelengths": 1.83, "electronic_permittivity": 3.34, "refractive_index_at_589_nm": 1.88, "refractive_index_at_589_nm_by_polarisation": {"across c": 1.88, "along c": 1.87}, "birefringence_at_long_wavelengths": 0.005, "birefringence_at_589_nm": 0.006, "abbe_number": 23, "onset_of_direct_absorption_at_1_per_μm_eV": 4.79, "onset_above_band_gap_eV": 0.12, "onset_of_direct_absorption_at_10_per_μm_eV": 4.79, "direct_absorption_at_589_nm_per_μm": 0, "efficiency_of_an_ideal_solar_cell_0.5_μm_thick_by_direct_absorption_percent": 0.0}, "structure": {"cell": {"a": 7.269, "c": 29.23}, "sites": [["Cs", "3a", 0, 0, 0], ["Tl", "3b", 0, 0, 0.5], ["Sc", "6c", 0, 0, 0.2548], ["Br", "6c", 0, 0, 0.3396], ["Br", "18f", 0.0153, 0.3869, 0.5614]], "relaxed_in": "r²SCAN+rVV10", "starting_structure": "a calculated one from the Alexandria database"}, "ground_state": {"method": "r²SCAN+rVV10", "program": "dft", "energy_above_hull_meV_per_atom": 120, "magnetic_order": "none"}, "notes_on_the_results": {"notes": ["Every transition is moved up by 0.81 eV, which makes the least direct gap 4.79 eV, as in HSE06. The band gap in HSE06 is 4.67 eV, and without phonons nothing is absorbed between the two.", "The transition across r²SCAN+rVV10's least direct gap, at a point near k = (0.22, 0.04, 0.62), is weak: its Kane energy 2|p|²/m is 0.23 eV, as a mean over polarisations (0.34 across c and 0.00 along c). The first transition at that point whose mean Kane energy is 1 eV or more lies 0.57 eV higher. But absorption is strong just above that gap, so the transition across the least direct gap doesn't describe the edge.", "The polarisations' onsets lie close together: their spread, from where one reaches 1 per μm to where all do, is 0.02 eV.", "Up to 12 eV, the mean ε₂, smoothed by 0.1 eV, has peaks of 4.0 at 5.9 eV, 5.2 at 6.6 eV and 4.3 at 7.7 eV.", "Spin–orbit coupling, which is left out, narrows the least direct gap by 0.13 eV, and may move the onsets by as much."]}, "run_times": {"this_property": ["HSE06 single point with band energies (12 atoms, 16 k-points, bands at 3 k-points): 42 s on 16 vCPUs (Intel Xeon).", "r²SCAN+rVV10 single point with independent-particle optics (12 atoms, 49 k-points, 136 bands, k·p interpolation between the k-points): 19 s on 4 vCPUs (AMD EPYC).", "r²SCAN+rVV10 single point with independent-particle optics (12 atoms, 49 k-points, 1 k-point for the optics, 45 empty bands): 18 s on 4 vCPUs (AMD EPYC).", "Together these used 14 vCPU-minutes."]}}